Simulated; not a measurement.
{"formula": "K2ZrV2O8", "space_group": "P-3", "property": "relaxed structure and formation energy", "method": {"name": "r²SCAN", "program": "dft", "known_error": "On oxides and halides in our tests, it missed measured formation enthalpies by 0.07 eV per atom and volumes by 1% on average. Its competing phases and elements may have used any of our builds. Put on one zero, their energies agreed within 0.13 meV per atom in nine of ten, but about one magnetic run in fifty ended in another state."}, "notes": ["A learned potential took the relaxation's first steps, and DFT finished it. No distortion of lower symmetry was looked for, except any that an order of spins or orbitals brings, so the crystal may be unstable against one.", "The hull is built from a list of measured and predicted phases of these elements, in the same method. Most of those were relaxed by a learned potential and then loosely by DFT, which in a few left the potential's cell as it was.", "In our tests the cohesive energies of 22 transition metals missed by 0.4 eV per atom on average, and a compound carries its elements' errors in proportion.", "A label such as O1 counts that element's sites, in the structure's order.", "The formation energy is relative to bcc K, ω-Zr (lower in r²SCAN than its usual form), bcc V and O₂ molecules.", "Our list of phases has no other structure of this formula, so none was compared.", "In a chromate or an alkali metal's vanadate, the gap in r²SCAN can be too wide, as four were by 15 to 23% in our tests."], "structure": {"cell": {"a": 5.43, "c": 9.097}, "sites": [["K", "2d", "1/3", "2/3", 0.3366], ["Zr", "1a", 0, 0, 0], ["V", "2d", "1/3", "2/3", 0.8091], ["O", "2d", "1/3", "2/3", 0.6272], ["O", "6g", 0.061, 0.3395, 0.8661]], "relaxed_in": "r²SCAN", "before_relaxation": {"source": "a calculated one, made by putting other elements into a structure from the Materials Project or the Crystallography Open Database and relaxing it with the learned potential PET-OMat", "space_group": "P-3", "cell": {"a": 5.585, "c": 9.098}, "sites": [["K", "2d", "1/3", "2/3", 0.3317], ["Zr", "1a", 0, 0, 0], ["V", "2d", "1/3", "2/3", 0.8077], ["O", "2d", "1/3", "2/3", 0.6222], ["O", "6g", 0.074, 0.3368, 0.8657]]}}, "values": {"formation_energy_eV_per_atom": -2.806, "energy_above_hull_meV_per_atom": 13, "cohesive_energy_eV_per_atom": 5.84, "band_gap_eV": 3.86, "gap_is_direct": false, "least_direct_gap_eV": 3.95, "density_g_per_cm3": 2.85, "volume_Å3_per_atom": 17.87, "magnetic_order": "none", "dimensions_of_bonding": 3, "is_polar": false, "nearest_neighbours_Å": {"V–O": 1.65, "Zr–O": 2.09, "K–O": 2.64}, "neighbours": {"K": "7 O (1 at 2.64, 3 at 2.81 and 3 at 3.15 Å)", "Zr": "6 O at 2.09 Å [ZrO₆ octahedron]", "V": "4 O (1 at 1.65 and 3 at 1.73 Å) [VO₄ tetrahedron]", "O1": "1 V at 1.65 Å and 4 K (1 at 2.64 and 3 at 3.15 Å)", "O2": "1 V at 1.73 Å, 1 Zr at 2.09 Å (V–O–Zr 139°) and 1 K at 2.81 Å"}, "shortest_distances_of_other_pairs_Å": {"K–V": 3.4, "Zr–V": 3.58}, "lowest_mixture_of_other_formulas": [{"formula": "KVO3", "space_group": "Pbcm", "share_of_atoms": 0.769, "formation_energy_eV_per_atom": -2.543, "structure_is_from": "the Materials Project"}, {"formula": "ZrO2", "space_group": "P2_1/c", "share_of_atoms": 0.231, "formation_energy_eV_per_atom": -3.742, "structure_is_from": "the Materials Project"}], "energy_above_that_mixture_meV_per_atom": 13}, "notes_on_the_results": {"notes": ["Through its 6 O, Zr shares corners with 6 V. Through its 4 O, V shares corners with 3 Zr. That count leaves out K.", "No moments survive from a start with parallel spins.", "The band gap is indirect, from a point near k = (0.39, 0.12, 0.05) to Γ. The least direct gap lies at M. Here k is in the reciprocal axes of the conventional cell."]}, "run_times": {"relaxation_and_ground_state": ["r²SCAN single point, 2 runs (13 atoms): 12 s (196 k-points) and 13 s (48 k-points, spin-polarised) on 4 vCPUs (Intel Xeon).", "r²SCAN relaxation (13 atoms, 48 k-points, 8 steps): 11 s on 4 vCPUs (Intel Xeon).", "r²SCAN single point with band energies, 3 runs (13 atoms, 48 k-points): from 8 s (bands at 36 k-points) to 17 s (bands at 53 k-points) on 4 vCPUs (Intel Xeon), summing to 37 s.", "Together these used 4.9 vCPU-minutes."]}}